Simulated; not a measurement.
{"formula": "Dy2O3", "space_group": "Ia-3", "property": "orbital make-up of the electronic states", "method": {"name": "r²SCAN, with Löwdin's projections of the states", "program": "our DFT code", "known_error": "In our tests on 61 crystals, our DFT code and VASP agreed within 0.05 eV on a centre and 1 point on a share nine times in ten, but another choice of orbitals often changes a share by 10 to 60% of itself, and typically moves a centre by 0.1 eV, or by 0.3 for an early metal's d and 0.7 for a metal's p."}, "notes": ["Our DFT code projects the states on free atoms' orbitals, made orthogonal by Löwdin's method, and our own script averages over energy, so counts and shares are approximate.", "A shell's centre is the mean energy of the middle 80% of its filled states, over all its element's atoms, and its marks are the means around their 10% and 90% points. Its count includes its share of the bonds, so a formally empty shell has one too.", "What a shell has below the lowest energy that is counted, as in the 2s bands of N, O and F, is left out, so its count can be short.", "Energies are from the valence-band top, and states are counted down to −12 eV. A shell may have gaps between its marks, so its centre is a mean and needn't be a level. Weight in a distant band can pull a mark far out, and the centre too.", "The shares of the highest filled and the lowest empty state are means over any states that are degenerate with them. Those within 0.3 eV can differ, since a flatter band nearby can outweigh that state.", "The d shell of Dy is wide enough to take in part of the neighbours' states, so its weight in the filled states can be too high.", "The remaining notes are on the crystal's structure and ground state.", "Dy is calculated as trivalent, with its 4f electrons held in the core, so their moment and levels are left out. Its PAW file is pslibrary's, regenerated with an added f projector that was set by agreement with VASP.", "The gap in r²SCAN is usually too narrow, but the 4f levels that are left out, above all Pr's and Tb's, can really lie inside a wide gap, and make the real one narrower still."], "caution": "Some of these results are doubtful; see the notes after them.", "values": {"filled_shells": {"Dy 5d": {"electrons_per_atom": 1.2, "centre_eV": -1.96, "lower_mark_eV": -2.8, "upper_mark_eV": -0.8}, "O 2p": {"electrons_per_atom": 4.9, "centre_eV": -1.37, "lower_mark_eV": -2.6, "upper_mark_eV": -0.3}}, "shares_within_0.3_eV_of_the_valence_band_top_percent": {"O 2p": 94, "Dy 5d": 3, "the rest": 3}, "shares_within_0.3_eV_of_the_conduction_band_bottom_percent": {"Dy 5d": 22, "O 2p": 8, "the rest": 69}, "shares_of_the_highest_filled_state_percent": {"O 2p": 96, "Dy 5d": 2, "the rest": 2}, "shares_of_the_lowest_empty_state_percent": {"Dy 5d": 19, "O 2p": 6, "the rest": 75}}, "structure": {"cell": {"a": 10.598}, "sites": [["Dy", "8a", 0, 0, 0], ["Dy", "24d", 0.2825, 0, 0.25], ["O", "48e", 0.0986, 0.141, 0.6295]], "relaxed_in": "r²SCAN", "starting_structure": "a calculated one from the Materials Project"}, "ground_state": {"method": "r²SCAN", "program": "our DFT code", "energy_above_hull_meV_per_atom": 0, "magnetic_order_without_4f_moments": "none"}, "notes_on_the_results": {"notes": ["The rest of the states lies in shells that aren't named, such as most elements' outer s, or in no orbital, as between the atoms. At the conduction-band bottom it is so large that the named shells are a poor description. Most metals' empty p shells aren't projected on, so their neighbours' counts and shares take in part of that weight.", "The remaining notes are on the crystal's structure and ground state.", "Only estimates put some other structures of this formula higher, so one may still be lower. They rest partly on a stored DFT result in VASP's r²SCAN+rVV10, shifted by a fit to the scale of our DFT code's r²SCAN, and partly on a structure that a learned potential relaxed, and DFT didn't."]}, "run_times": {"this_property": ["Our DFT code, r²SCAN single point with density of states (40 atoms, 4×4×4 k-mesh, 8×8×8 k-mesh for the density of states): 42 s on 16 vCPUs (AMD EPYC)."]}}